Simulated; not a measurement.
{"formula": "BaIr2Si2", "space_group": "P2_1/c", "property": "dilute substitutional solute", "of": {"solute": "Mn"}, "method": {"name": "r²SCAN supercell, relaxed in a fixed cell and corrected for its strain", "program": "dft", "known_error": "In pure non-magnetic metals, plain r²SCAN missed 22 measured heats of solution by 0.13 eV on average and up to 0.5, 32 changes of volume by 0.6 Å³ and up to 3.8, with transition metals' the worst, and 18 bindings with a vacancy by 0.07 eV and up to 0.2, and all three heats at saturation were 0.3 to 0.7 eV too high; no compound was checked."}, "notes": ["One atom of Mn took the place of one of Si or Ir or Ba in a supercell of 60 atoms that repeats every 10.2 Å, and the atoms were relaxed in the fixed cell. Each of five unlike sites was calculated.", "An element's sites are numbered in the order in which the structure lists them.", "The values leave out spin–orbit coupling."], "structure": {"cell": {"a": 7.922, "b": 6.726, "c": 7.725, "beta": 91.83}, "sites": [["Ba", "4e", 0.2345, 0.1175, 0.497], ["Ir", "4e", 0.1377, 0.6671, 0.6705], ["Ir", "4e", 0.3788, 0.6046, 0.3858], ["Si", "4e", 0.0736, 0.5801, 0.3718], ["Si", "4e", 0.4366, 0.6489, 0.6864]], "relaxed_in": "r²SCAN", "starting_structure": "a calculated one from the Materials Project"}, "values": {"replaces": "Si", "site": ["Si", "4e", 0.0736, 0.5801, 0.3718], "heat_of_solution_from_its_element_eV": 0.28, "chemical_potential_of_the_replaced_atom_for_that_heat_from_its_element_eV": -1.85, "replaces_at_saturation": "Ir", "site_at_saturation": ["Ir", "4e", 0.3788, 0.6046, 0.3858], "heat_of_solution_at_saturation_eV": 0.68, "change_of_volume_Å3_per_solute_atom": 6.5, "solute_moment_μB": 3.6}, "ground_state": {"method": "r²SCAN", "program": "dft", "energy_above_hull_meV_per_atom": 0, "magnetic_order": "none"}, "notes_on_the_results": {"notes": ["Its heat of solution on Si1 is 0.28 eV, counted from antiferromagnetic δ-Mn (space group Im-3m, lower in r²SCAN than its usual form). That is for the growth of the host that favours the solute most, with a chemical potential, counted from the element at 0 K, of −1.85 eV for Si, in equilibrium with solid BaIr₂ (structure by analogy). The heat would be 0.30 eV on Ir2, 0.30 eV on Ir1, 0.49 eV on Si2 and 1.27 eV on Ba, in the growth that favours each. So those differences needn't be site preferences. The Mn prefers the site of Si1 to that of Ir2 by 1.31 eV where the host is grown poorest in Si, the site of Ir2 to that of Si1 by 1.58 eV where it is poorest in Ir, and the site of Ir2 to that of Ba by 0.12 eV where it is poorest in Ba. At saturation the heat on Ir2 is 0.68 eV, with chemical potentials, counted from the elements at 0 K, of −0.20 eV for Mn and −1.53 eV for Ir, in equilibrium with solid BaSi from the Materials Project, solid Mn₅Si₃ from the Materials Project and solid BaMnSi from our own calculations. That heat depends on how stable solid BaMnSi really is, for which only a predicted structure was used. The higher the heat at saturation, the less dissolves.", "With the Mn on Si1, relaxing moves the nearest atoms: 4 Ir by 0.11 Å outwards on average; 1 Si by 0.02 Å outwards. The Mn ends 0.04 Å off the site, and as nearest neighbours has 4 Ir at 2.48 to 2.58 Å and 1 Si at 2.59 Å. By the cell's stress and the host's bulk modulus, each atom of Mn would swell the crystal by 6.5 Å³, or 32% of a mean atom's volume. The Mn has a moment of 3.65 μB. A real solute's may fluctuate or be screened, which this calculation can't show, and its size and heat depend on it. The cell has a net moment of 3.85 μB, along the solute's.", "On Ir2 the Mn would change the volume by +1.4 Å³, has a moment of 3.01 μB, and has 4 Si at 2.38 to 2.44 Å. On Ir1 it would change the volume by +1.7 Å³, has a moment of 3.10 μB, and has 4 Si at 2.38 to 2.47 Å. On Si2 it would change the volume by +6.0 Å³, has a moment of 3.88 μB, and has 4 Ir at 2.47 to 2.53 Å. On Ba it would change the volume by −6.3 Å³, ends 1.02 Å off the site, has a moment of 4.31 μB, and has 4 Ir at 2.63 to 2.95 Å and 2 Si at 2.93 Å.", "No site between the atoms was calculated. Each cell was relaxed again after the Mn had been pushed 0.3 Å off its place, so that no symmetry could hold it. That gained no more than 0.02 eV. A lower form may still have been missed. Zero-point motion and the entropy of vibrations are left out."]}, "run_times": {"this_property": ["Choice of a supercell: 2 s on 16 vCPUs (Intel Xeon).", "r²SCAN single point, 13 runs: from 54 s (20 atoms, 432 k-points) to 11 min (60 atoms, 144 k-points, spin-polarised) on 16 vCPUs (AMD EPYC), summing to 59 min.", "r²SCAN relaxation in a fixed cell, 20 runs (60 atoms, 18 k-points): from 51 s (4 steps) to 6.7 min (22 steps) on 16 vCPUs (AMD EPYC), summing to 46 min.", "Together these used 28 vCPU-hours.", "Its runs, timed or not, include those on the perfect crystal, but not any shared ones behind its elements' energies and its competing phases."]}}